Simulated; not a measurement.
{"formula": "TiMoGe", "space_group": "Pmmn", "property": "plasma frequency and Fermi velocity", "method": {"name": "r²SCAN", "program": "The DFT code and BoltzTraP2 26.3.1", "known_error": "In our tests on 28 metals, its plasma frequencies missed the measured ones by 13% in the median and were mostly too high, most of all in the magnets Fe and FeSn, at 1.7 and 2.6 times the measured."}, "notes": ["BoltzTraP2 interpolated the bands from 895 irreducible k-points. The sums over the Fermi surface are at 300 K, without spin–orbit coupling. The plasma frequency is Drude's, unscreened. All electrons are taken to have one mean free path λ, which isn't calculated. Correlations that make electrons heavier are left out."], "caution": "The crystal's structure or ground state is in some doubt; see the notes after the results.", "values": {"plasma_frequency_eV": 3.03, "rms_fermi_velocity_1e5_m_per_s": 3.1, "resistivity_times_mean_free_path_1e-16_ohm_m2": 17.9, "lowest_plasma_frequency_eV": 2.08, "highest_plasma_frequency_eV": 3.43, "resistivity_times_mean_free_path_along_best_axis_1e-16_ohm_m2": 14.3, "resistivity_times_mean_free_path_along_worst_axis_1e-16_ohm_m2": 33.5}, "structure": {"origin_choice": 2, "cell": {"a": 3.303, "b": 4.11, "c": 7.011}, "sites": [["Ti", "2a", 0.25, 0.25, 0.1503], ["Mo", "2b", 0.25, 0.75, 0.5133], ["Ge", "2a", 0.25, 0.25, 0.7806]], "relaxed_in": "r²SCAN", "starting_structure": "a calculated one from the Alexandria database"}, "ground_state": {"method": "r²SCAN", "program": "dft", "energy_above_hull_meV_per_atom": 50, "magnetic_order": "none"}, "notes_on_the_results": {"notes": ["The plasma frequency is 3.43 eV along a, 3.38 along b and 2.08 along c, with a root mean square of 3.03. On their own k-mesh, these sums have 0.58 states per eV and atom at the Fermi level.", "The resistivity times λ is 14.3 × 10⁻¹⁶ Ω m² along a, 14.7 along b and 33.5 along c, with a harmonic mean of 17.9.", "The remaining notes are on the crystal's structure and ground state.", "The crystal lies 50 meV per atom above another structure of this formula, one built by analogy with a form of HfMoGe, in space group Pnma."]}, "run_times": {"this_property": ["r²SCAN single point with band energies, 3 runs (6 atoms, 448 k-points): from 12 s (bands at 144 k-points) to 30 s (bands at 320 k-points) on 4 vCPUs (Intel Xeon), summing to 72 s.", "r²SCAN single point with band energies, 2 runs (6 atoms, 448 k-points): 7 s (bands at 352 k-points) and 10 s (bands at 895 k-points) on 16 vCPUs (AMD EPYC).", "BoltzTraP2, band interpolation and Boltzmann transport, 3 runs (6 atoms, 7 bands): from 3 s (352 irreducible k-points) to 8 s (895 irreducible k-points) on 4 vCPUs (AMD EPYC), summing to 15 s.", "Together these used 10 vCPU-minutes."]}}